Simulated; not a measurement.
{"formula": "Fr2UBr6", "space_group": "Fm-3m", "property": "Bader charges", "method": {"name": "r²SCAN+U (U = 1 eV on uranium), with Bader's analysis of the density", "program": "our DFT code", "known_error": "In our tests on over 100 crystals, our DFT code's and VASP's mean charges of an element differed by 0.01 e in the median, and by about 0.3 e at most, in perchlorates, where our DFT code's match a calculation with all the electrons."}, "notes": ["A Bader charge is not an oxidation state: in a salt it's usually smaller, and in an alloy it also counts how the atoms share the space.", "Our own script averages the atoms' charges, and gives any maximum of the density on a bond between two like atoms of a non-metal or metalloid to those atoms.", "The values leave out spin–orbit coupling.", "The remaining notes are on the crystal's structure and ground state.", "Nearly all the compounds of Fr from which the hull is built are copies of like elements' compounds, so a missing competing phase is likelier than usual.", "The ground state's moments on uranium are the spins alone, without the orbital moments that spin–orbit coupling brings. The real moments on uranium, and their order, may be quite different, or they may vanish.", "In our tests on UO₂, CeO₂ and CeF₃, the gap in r²SCAN+U was about 1 to 3 eV too narrow (against the measured gaps in Chen and Kaltsoyannis, J. Phys. Chem. C 126, 11426, 2022; Lukens et al., Chemical Science, 2023; and Itoh et al., Journal of Luminescence, 2009).", "With spin–orbit coupling a gap in r²SCAN+U is usually too narrow, so it needn't be nearer the real one than the gap without.", "r²SCAN+U can choose the wrong magnetic order, or give one to a crystal that really has none."], "caution": "The crystal's structure or ground state is in some doubt; see the notes after the results.", "structure": {"cell": {"a": 11.332}, "sites": [["Fr", "8c", 0.25, 0.25, 0.25], ["U", "4a", 0, 0, 0], ["Br", "24e", 0.2462, 0, 0]], "relaxed_in": "r²SCAN+U (U = 1 eV on uranium)", "starting_structure": "a guess, made by putting other elements into another crystal's structure, with its cell estimated from like compounds, by learned potentials and a fit to DFT's volumes"}, "values": {"mean_charges_e": {"Fr": 0.88, "U": 2.24, "Br": -0.67}, "mean_basin_volumes_Å3": {"Fr": 45.3, "U": 19.9, "Br": 41.8}}, "ground_state": {"method": "r²SCAN+U", "program": "our DFT code", "energy_above_hull_meV_per_atom": 0, "magnetic_order": "ferromagnetic", "kind_of_order_is_decided_in_this_method": false}, "notes_on_the_results": {"notes": ["The remaining notes are on the crystal's structure and ground state.", "The magnetic order is undecided, since the lowest states are too close to rank with confidence. The spins lie 8.0 Å or more apart and hardly couple, so they would be paramagnetic at all but the lowest temperatures.", "The gap depends on the order: in r²SCAN+U and on the same k-points, another state, with opposed spins and no net moment, has a gap that is 0.09 eV wider.", "An order of the f orbitals strains the crystal by up to 0.3%, which is averaged out in the structure that is given."]}, "run_times": {"this_property": ["Our DFT code, r²SCAN+U single point with Bader charges (9 atoms, 128 k-points, spin-polarised): 84 s on 4 vCPUs (Intel Xeon)."]}}